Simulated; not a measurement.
{"formula": "TmIn3", "space_group": "Pm-3m", "property": "relaxed structure and ground state", "method": {"name": "B3LYP", "program": "our DFT code", "in_general": "The crystal is relaxed with density functional theory in our DFT code, a plane-wave PAW code, using B3LYP, a hybrid functional that was fitted to molecules, with a fifth of exact exchange, with spin. DFT starts from a learned potential's guess (PET-MAD or PET-OMat) where that lies near the starting structure, and from the starting structure too where the guess goes far. A few collinear magnetic orders are tried wherever a moment survives, and the relaxation keeps the starting symmetry unless such an order lowers it. All this is at 0 K, for perfectly ordered crystals, without zero-point energy, spin–orbit coupling, a Hubbard U or long-range dispersion forces. Here r²SCAN relaxes each crystal first and searches its magnetic orders. B3LYP then relaxes it again on a coarser k-mesh, and its energy is corrected to the usual mesh by the change that r²SCAN shows between the two. In HSE06, where we tested it, that leaves an error of about 2 meV per atom in an insulator, and up to 20 in a metal. Where both functionals give a crystal no moments and a gap of over 0.15 eV, and r²SCAN shows that the coarser mesh displaces its structure, that is corrected in the same way.", "caveats": ["Holding 4f in the core can leave false steps in formation energy against La and Lu, which keep it in the valence. We haven't measured them in B3LYP. A frozen 4f shell overstates the lanthanides' contraction. In our r²SCAN tests against measured cells, insulators' volumes were typically 2% too large with Pr or Nd and 1 to 2% too small with Dy to Tm, against 0.5% too large with Y, La or Lu.", "Our PAW files hold the 4f electrons of Tm in the core, as those of a trivalent ion, so its 4f moments and levels are left out unless a method treats that shell by name."]}, "notes": ["Tm is calculated as trivalent, with its 4f electrons held in the core, so their moment and levels are left out. Its PAW file is pslibrary's, regenerated by Quantum ESPRESSO 7.5's atomic code with an added f projector that was set by agreement with VASP.", "Holding 4f in the core can leave false steps in formation energy against La and Lu, which keep it in the valence. We haven't measured them in B3LYP. A frozen 4f shell overstates the lanthanides' contraction. In our r²SCAN tests against measured cells, insulators' volumes were typically 2% too large with Pr or Nd and 1 to 2% too small with Dy to Tm, against 0.5% too large with Y, La or Lu.", "B3LYP began from r²SCAN's result, and ran on a coarser k-mesh. Its energy is corrected to the usual mesh by the change that r²SCAN shows between the two, which in a metal leaves it uncertain by 5 to 20 meV per atom."], "structure": {"cell": {"a": 4.666}, "sites": [["Tm", "1a", 0, 0, 0], ["In", "3c", 0, 0.5, 0.5]], "relaxed_in": "B3LYP", "starting_structure": "a measured one from the Crystallography Open Database", "before_relaxation": {"space_group": "Pm-3m", "cell": {"a": 4.549}, "sites": [["Tm", "1a", 0, 0, 0], ["In", "3c", 0, 0.5, 0.5]]}}, "values": {"volume_Å3_per_atom": 25.39, "density_g_per_cm3": 8.39, "formation_energy_eV_per_atom": -0.361, "band_gap_eV": 0.0, "magnetic_order_without_4f_moments": "none"}, "measured": ["Measured at an unlisted temperature: a = 4.549 Å (Yatsenko et al., Journal of the Less-Common Metals 90, 95, 1983; COD 1539395). The relaxed volume is 7.9% larger."], "notes_on_the_results": {"notes": ["Relaxed TmIn₃: space group Pm-3m, 4 atoms in the primitive cell, 25.39 Å³ per atom, 8.39 g/cm³", "Neighbours: Tm has 12 In at 3.30 Å [cuboctahedron]. In has 4 Tm at 3.30 Å and 8 In at 3.30 Å [cuboctahedron].", "Formation energy: −0.361 eV per atom, from hcp Tm (space group P6_3/mmc, with weak ferrimagnetic 5d moments in B3LYP) and tetragonal In (space group I4/mmm).", "Magnetism: no moments. Tm's 4f moment is left out, since its 4f electrons are held in the core. No lower state with moments came from a search in r²SCAN.", "r²SCAN had relaxed the crystal to 23.93 Å³ per atom.", "Band gap (B3LYP): none, so it is a metal."]}, "run_times": {"this_calculation": ["Our DFT code, r²SCAN single point, 10 runs: from 4 s (4 atoms, 5×5×5 k-mesh, spin-polarised) to 12 s (8 atoms, 250 k-points, spin-polarised, light settings) on 4 vCPUs (Intel Xeon), summing to 78 s.", "Our DFT code, r²SCAN relaxation (4 atoms, 500 k-points, 5 steps): 9 s on 4 vCPUs (Intel Xeon).", "Our DFT code, r²SCAN relaxation (4 atoms, 2,916 k-points, 4 steps): 4 s on 16 vCPUs (AMD EPYC).", "Our DFT code, B3LYP relaxation (4 atoms, 256 k-points, 5 steps): 2.1 min on 16 vCPUs (Intel Xeon).", "Together these used 40 vCPU-minutes."]}}